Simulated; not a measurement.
{"formula": "Ba2Ir3ZnSn4", "space_group": "P-4m2", "property": "relaxed structure and formation energy", "method": {"name": "r²SCAN", "program": "our DFT code", "known_error": "On alloys and other crystals with few anions or none in our tests, it missed measured formation enthalpies by 0.05 eV per atom and volumes by 1.5% on average. Its competing phases and elements may have used any of our builds. Put on one zero, their energies agreed within 0.13 meV per atom in nine of ten, but about one magnetic run in fifty ended in another state."}, "notes": ["A learned potential took the relaxation's first steps, and DFT finished it. No distortion of lower symmetry was looked for, except any that an order of spins or orbitals brings, so the crystal may be unstable against one.", "The values with spin–orbit coupling rest on a further run, with no atom moved. All the others leave it out. In our tests on six compounds, our DFT code and VASP differed by 0.01 eV per atom on average in the coupling's effect on the formation energy.", "The hull is built from a list of measured and predicted phases of these elements, in the same method. Most of those were relaxed by a learned potential and then loosely by DFT, which in a few left the potential's cell as it was.", "In our tests the cohesive energies of 22 transition metals missed by 0.4 eV per atom on average, and a compound carries its elements' errors in proportion.", "The states at the Fermi level are averaged over about 0.1 eV.", "A label such as Ir1 counts that element's sites, in the structure's order.", "The formation energy is relative to bcc Ba, fcc Ir, hcp Zn and grey Sn.", "Our list of phases has no other structure of this formula, so none was compared.", "r²SCAN puts grey tin, the reference for Sn, about 0.1 eV per atom too far below white tin, the metal (against the real difference in Mehl et al., arXiv:2010.07168). So a metal's formation energy can be about 0.1 eV too high for each Sn atom, as our fit to measured intermetallics also finds, with a wide scatter. That changes its energy above the hull only where elemental Sn is a competing phase."], "values": {"formation_energy_eV_per_atom": -0.444, "energy_above_hull_meV_per_atom": 93, "cohesive_energy_eV_per_atom": 4.44, "band_gap_eV": 0.0, "states_at_fermi_level_per_eV_per_atom": 0.69, "unenhanced_sommerfeld_coefficient_mJ_per_K2_per_mol_of_atoms": 1.63, "density_g_per_cm3": 9.7, "volume_Å3_per_atom": 23.83, "magnetic_order": "none", "formation_energy_with_spin_orbit_eV_per_atom": -0.432, "band_gap_with_spin_orbit_eV": 0.0, "states_at_fermi_level_with_spin_orbit_per_eV_per_atom": 0.68, "dimensions_of_bonding": 3, "is_polar": false, "nearest_neighbours_Å": {"Ir–Sn": 2.68, "Zn–Sn": 2.73, "Ba–Ir": 3.54}, "neighbours": {"Ba": "6 Ir (2 at 3.54 and 4 at 3.61 Å), 2 Zn at 3.54 Å and 8 Sn (4 at 3.56 and 4 at 3.62 Å) [1 more Sn at 4.03 Å]", "Ir1": "4 Sn at 2.73 Å, 4 Zn at 3.32 Å and 4 Ba at 3.54 Å", "Ir2": "5 Sn (1 at 2.68 and 4 at 2.70 Å) and 4 Ba at 3.61 Å", "Zn": "4 Sn at 2.73 Å, 4 Ir at 3.32 Å and 4 Ba at 3.54 Å", "Sn1 and Sn2": "4 Ir at 2.70 Å, 4 Sn at 3.32 Å and 4 Ba at 3.62 Å", "Sn3": "3 Ir (1 at 2.68 and 2 at 2.73 Å), 2 Zn at 2.73 Å and 4 Ba at 3.56 Å [1 more Ba at 4.03 Å]"}, "lowest_mixture_of_other_formulas": [{"formula": "BaIrSn2", "space_group": "Cmcm", "share_of_atoms": 0.8, "formation_energy_eV_per_atom": -0.611, "structure_is_by_analogy": true}, {"formula": "IrZn", "space_group": "C2/m", "share_of_atoms": 0.2, "formation_energy_eV_per_atom": -0.24, "structure_is_from": "OQMD"}], "energy_above_that_mixture_meV_per_atom": 93}, "structure": {"cell": {"a": 4.699, "c": 10.793}, "sites": [["Ba", "2g", 0, 0.5, 0.2453], ["Ir", "1a", 0, 0, 0], ["Ir", "2g", 0, 0.5, 0.6233], ["Zn", "1b", 0.5, 0.5, 0], ["Sn", "1c", 0.5, 0.5, 0.5], ["Sn", "1d", 0, 0, 0.5], ["Sn", "2g", 0, 0.5, 0.8718]], "relaxed_in": "r²SCAN", "before_relaxation": {"source": "a calculated one from the Alexandria database", "space_group": "P-4m2", "cell": {"a": 4.737, "c": 10.88}, "sites": [["Ba", "2g", 0, 0.5, 0.2469], ["Ir", "1a", 0, 0, 0], ["Ir", "2g", 0, 0.5, 0.6233], ["Zn", "1b", 0.5, 0.5, 0], ["Sn", "1c", 0.5, 0.5, 0.5], ["Sn", "1d", 0, 0, 0.5], ["Sn", "2g", 0, 0.5, 0.8715]]}}, "notes_on_the_results": {"notes": ["No lower state came from starting with parallel or opposed spins."]}, "run_times": {"relaxation_and_ground_state": ["The learned potential PET-MAD, first guess at the structure, which DFT may not use (10 atoms): 13 s on 4 vCPUs (AMD EPYC).", "Our DFT code, r²SCAN single point, 8 runs: from 12 s (10 atoms, 128 k-points, light settings) to 92 s (10 atoms, 384 k-points) on 4 vCPUs, summing to 5.2 min.", "Our DFT code, r²SCAN single point (20 atoms, 64 k-points, spin-polarised, light settings): 20 s on 16 vCPUs (AMD EPYC).", "Our DFT code, r²SCAN relaxation (10 atoms, 192 k-points, 5 steps): 13 s on 16 vCPUs (AMD EPYC).", "Our DFT code, r²SCAN single point with band energies (10 atoms, 196 k-points, bands at 111 k-points): 15 s on 16 vCPUs (AMD EPYC).", "Our DFT code, r²SCAN single point with density of states (10 atoms, 72 k-points, 576-point k-mesh for the density of states): 84 s on 4 vCPUs (Intel Xeon).", "Our DFT code, r²SCAN+SOC single point with density of states (10 atoms, 72 k-points, 576-point k-mesh for the density of states): 23 s on 16 vCPUs (AMD EPYC).", "Together these used 46 vCPU-minutes."]}}